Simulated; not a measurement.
{"formula": "Ba2NiTe3O12", "space_group": "R-3m", "property": "Bader charges", "method": {"name": "r²SCAN+U (U = 2.4 eV on Ni), with Bader's analysis of the density", "program": "our DFT code", "known_error": "In our tests on over 100 crystals, our DFT code's and VASP's mean charges of an element differed by 0.01 e in the median, and by about 0.3 e at most, in perchlorates, where our DFT code's match a calculation with all the electrons."}, "notes": ["Sites are numbered by element in the order of the structure's list, and are given only where an element's atoms differ by 0.05 e or more.", "A Bader charge is not an oxidation state: in a salt it's usually smaller, and in an alloy it also counts how the atoms share the space.", "Our own script averages the atoms' charges, and gives any maximum of the density on a bond between two like atoms of a non-metal or metalloid to those atoms.", "The values leave out spin–orbit coupling.", "The remaining notes are on the crystal's structure and ground state.", "In our tests on oxides of divalent Mn or Ni, the gap in r²SCAN with a U was mostly too narrow, by up to 1.8 eV.", "r²SCAN+U can choose the wrong magnetic order, or give one to a crystal that really has none."], "caution": "The crystal's structure or ground state is in some doubt; see the notes after the results.", "values": {"mean_charges_e": {"Ba": 1.72, "Ni": 1.41, "Te": 3.44, "O": -1.26}, "charges_of_unlike_sites_e": {"O1": -1.29, "O2": -1.24}, "mean_basin_volumes_Å3": {"Ba": 28.2, "Ni": 8.6, "Te": 8.5, "O": 14.1}}, "structure": {"cell": {"a": 7.278, "c": 16.966}, "sites": [["Ba", "6c", 0, 0, 0.356], ["Ni", "3a", 0, 0, 0], ["Te", "9d", 0.5, 0, 0.5], ["O", "18h", 0.1315, 0.8685, 0.1904], ["O", "18h", 0.1406, 0.8594, 0.9409]], "relaxed_in": "r²SCAN+U (U = 2.4 eV on Ni)", "starting_structure": "a calculated one from the Alexandria database"}, "ground_state": {"method": "r²SCAN+U", "program": "our DFT code", "energy_above_hull_meV_per_atom": 52, "magnetic_order": "antiferromagnetic", "kind_of_order_is_decided_in_this_method": false}, "notes_on_the_results": {"notes": ["The remaining notes are on the crystal's structure and ground state.", "The magnetic order is undecided, since the lowest states are too close to rank with confidence. The spins lie 7.0 Å or more apart and hardly couple, so they would be paramagnetic at all but the lowest temperatures.", "The gap depends on the order: in r²SCAN+U and on the same k-points, another state, with a net moment of 2.0 μB per formula unit, has a gap that is 0.10 eV narrower."]}, "run_times": {"this_property": ["Our DFT code, r²SCAN+U single point with Bader charges (36 atoms, 108 k-points, spin-polarised): 73 s on 16 vCPUs (AMD EPYC)."]}}